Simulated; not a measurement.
{"formula": "Mg2In2Se5", "space_group": "P-3m1", "property": "point defect", "of": {"defect": "Se vacancy", "site": ["Se", "1a", 0, 0, 0]}, "method": {"name": "HSE06 supercell at one k-point, with the atoms held where r²SCAN+rVV10 left them after a search in PBEsol, and corrected for its size", "program": "VASP 6.6.1, with our DFT code for the band gap and the permittivities, and pydefect 0.10.1 for the correction", "known_error": "Seven anion vacancies' levels were 0.5 eV from measured ones on average."}, "notes": ["A shallow level's depth isn't the hybrid's own, since the model takes its mass and permittivity from the study in r²SCAN."], "caution": "Some of these results are doubtful; see the notes after them.", "values": {"host_band_gap_eV": 1.45, "stable_charges": [2, 1, 0], "further_charges_may_be_stable": true, "transition_levels": [{"charges": "+2/+1", "above_valence_band_eV": 1.39, "below_conduction_band_eV": 0.06, "kind": "shallow donor"}, {"charges": "+1/0", "above_valence_band_eV": 1.43, "below_conduction_band_eV": 0.01, "kind": "shallow donor"}]}, "structure": {"cell": {"a": 4.021, "c": 16.431}, "sites": [["Mg", "2d", "1/3", "2/3", 0.0957], ["In", "2d", "1/3", "2/3", 0.6714], ["Se", "1a", 0, 0, 0], ["Se", "2d", "1/3", "2/3", 0.404], ["Se", "2d", "1/3", "2/3", 0.8233]], "relaxed_in": "r²SCAN+rVV10", "starting_structure": "a calculated one, made by putting other elements into a structure from the Materials Project or the Crystallography Open Database and relaxing it with the learned potential PET-OMat"}, "ground_state": {"method": "r²SCAN+rVV10", "program": "our DFT code", "energy_above_hull_meV_per_atom": 11, "magnetic_order": "none"}, "notes_on_the_results": {"notes": ["Charges from +2 to 0 were calculated, in a supercell of 63 atoms whose images lie 10.6 Å apart. There, at one mean-value k-point, away from Γ, VASP relaxed eight defect structures with PBEsol, and then, with r²SCAN+rVV10, the best at each charge that the defect held. A relaxation stops, often at its first step in the second functional, once it is predicted to gain under 4 meV more in the first or 8 meV in the second, and that gain is counted. One that runs out of steps may have up to 50 meV left. The size correction (after Kumagai and Oba) uses a static permittivity of 9.0 to 13.5 by axis. Of three sites it is on the one that is lowest at a charge of +2, by 0.56 and 1.85 eV in PBEsol. Its other charges were started only there, and on another site its levels may differ.", "VASP then ran HSE06 on two of the defect's structures and on the perfect cell, with the atoms held. Those are the states that were stable in r²SCAN or might become so, and the hybrid hasn't tested any other charge. The valence-band top is the perfect cell's highest level, moved by r²SCAN's step from its k-point to the true top, and the gap of 1.4 eV is HSE06's by our DFT code.", "As the Fermi level rises through the gap, the defect's charge seems to go from +2 to +1, then 0. (+2/+1) is shallow: no deeper state of its electron was found, and a hydrogen-like model with a calculated band mass of 0.16 free-electron masses binds it by roughly 0.062 eV. (+1/0) is shallow: no deeper state of its electron was found, and a hydrogen-like model with a calculated band mass of 0.16 free-electron masses binds it by roughly 0.015 eV. No negative state was found to be stable in the gap.", "Counting from the valence-band top, the study from r²SCAN+rVV10's energies, in the same gap, has (+2/+1) shallow, about 0.062 eV from the conduction-band bottom by a hydrogen-like model; (+1/0) shallow, about 0.015 eV from the conduction-band bottom by a hydrogen-like model.", "At a charge of +2, its 6 nearest Mg (at first 2.80 Å away) move about 0.35 Å outwards.", "In HSE06 some of the charge is in a band at a charge of +1, so that state is left out.", "No run was made at a negative charge, since the search stops where PBEsol shows no level of the defect's own for more electrons, so such a state isn't ruled out.", "These further numbers aren't settled. A state at a charge of +1 isn't counted, since some of the charge is in a band. If it is counted, then by HSE06's own states, at +2 and +1, (+2/+1) lies 0.81 eV inside the conduction band. The energy of so spread an electron depends on the cell. At its one k-point, the perfect crystal's lowest empty level lies 0.99 eV above the conduction-band bottom, and the electron gains up to 0.08 eV by exchange with itself.", "The study in r²SCAN has these doubts, which the hybrid hasn't tested. A separate search, for the crystal's doping limits, found this defect lower, with a formation energy at the valence-band top of 2.81 eV at a charge of −1 and 4.25 eV at −2, though perhaps on another site. So a stable charge or a level may be missing or wrong here.", "The remaining notes are on the crystal's structure and ground state.", "At its size, the gap in r²SCAN+rVV10 is typically 20 to 40% too narrow, by our tests, and can be under half the real one."]}, "run_times": {"this_property": ["Our DFT code, r²SCAN single point, 2 runs (9 atoms): 5 s (72 k-points) and 7 s (225 k-points) on 4 vCPUs.", "Our DFT code, r²SCAN single point with band energies, 2 runs (9 atoms, 72 k-points): 6 s (bands at 4 k-points) and 10 s (bands at 59 k-points) on 4 vCPUs.", "Our DFT code, HSE06 single point (9 atoms, 98 k-points): 62 s on 16 vCPUs (Intel Xeon).", "Our DFT code, r²SCAN single point with band energies (9 atoms, 98 k-points, bands at 4 k-points): 7 s on 4 vCPUs (Intel Xeon 6975P-C).", "Our DFT code, r²SCAN DFPT Γ-point phonons, permittivity and Born charges with their ground state (9 atoms, 144 k-points, 288-point k-mesh for the density and further k-points of its own for the field's response): 3.3 min on 4 vCPUs (AMD EPYC 9R45).", "pydefect, finite-size charge corrections, 11 runs: 2 to 4 s each on 4 vCPUs, summing to 27 s.", "Its runs, timed or not, include those on the perfect crystal, and the semilocal search for the defect's structures."]}}